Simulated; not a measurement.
{"material": "amorphous Ti₅₀Al₃₀Hf₂₀ oxide", "nominal_atomic_percent": {"Al": 10.53, "Hf": 7.02, "O": 64.91, "Ti": 17.54}, "how_its_cells_were_made": "The learned potential PET-MAD-S 1.6 cooled 6 melts of about 98 atoms (starting temperature 3400 to 3800 K) at 74 to 84 K/ps, with its pressure corrected to DFT's, to 45% of their starting temperature, and then to 300 K in a few ps. VASP, in r²SCAN+rVV10 without spin, then relaxed each glass's atoms and volume at 0 K. Springs kept the hot anions from pairing. So fast a quench leaves more disorder than a real glass has, and the composition may really crystallise or unmix.", "cell": "Number 6 of 6. One cell's values scatter about the glass's.", "atoms_in_the_cell": {"Al": 10, "Hf": 7, "O": 63, "Ti": 17}, "structure": {"method": "A learned potential's quench, last relaxed in r²SCAN+rVV10 by our DFT code.", "cubic_cell_side_angstrom": 10.219, "positions_angstrom": {"Al": [[1.16, 2.22, 6.33], [2.37, 4.3, 9.35], [0.69, 2.39, 3.19], [5.75, 4.04, 0.27], [8.3, 1.72, 4.07], [1.68, 1.04, 9.82], [2.75, 10.12, 2.36], [2.63, 7.51, 4.11], [2.15, 5.23, 2.35], [1.86, 9.74, 6.56]], "Hf": [[3.88, 9.22, 9.25], [0.1, 4.98, 4.66], [8.91, 4.16, 8.02], [4.94, 7.75, 1.91], [10.14, 9.27, 3.93], [1.1, 6.94, 8.13], [9.09, 9.91, 8.09]], "O": [[5.26, 1.79, 6.0], [2.59, 1.09, 5.96], [9.99, 2.99, 7.02], [9.95, 1.01, 4.11], [6.27, 4.17, 4.49], [3.6, 6.27, 2.7], [9.28, 6.24, 0.63], [3.42, 3.87, 2.5], [9.63, 3.16, 9.81], [1.13, 3.19, 4.8], [2.13, 1.55, 2.63], [1.75, 5.22, 0.64], [7.52, 0.62, 5.13], [5.93, 4.41, 2.03], [2.53, 3.29, 7.42], [9.14, 5.56, 6.18], [8.18, 6.27, 8.31], [5.11, 0.35, 8.21], [5.04, 2.89, 8.13], [7.32, 1.77, 2.59], [6.93, 7.29, 1.4], [0.46, 5.08, 8.84], [7.51, 8.96, 7.17], [5.15, 9.19, 5.75], [2.79, 0.03, 0.56], [5.25, 9.43, 0.61], [0.34, 0.44, 6.88], [2.21, 2.66, 0.03], [7.33, 0.81, 0.27], [1.39, 5.74, 6.21], [7.62, 1.14, 7.87], [0.65, 4.14, 2.54], [8.79, 3.41, 4.17], [4.91, 5.33, 7.15], [1.09, 9.3, 2.26], [6.23, 5.71, 9.82], [1.03, 7.86, 9.96], [9.0, 8.58, 2.33], [3.93, 7.37, 0.12], [1.59, 8.79, 5.0], [8.61, 8.63, 9.76], [3.89, 4.2, 5.06], [6.37, 9.2, 2.94], [7.17, 3.28, 9.6], [7.29, 3.73, 6.89], [3.51, 8.7, 3.08], [9.89, 1.77, 1.78], [2.81, 5.8, 8.33], [4.4, 0.92, 2.49], [6.7, 6.78, 5.84], [5.88, 6.63, 3.46], [5.15, 2.24, 0.54], [2.47, 8.47, 7.67], [8.45, 4.01, 1.55], [9.92, 8.13, 7.31], [8.7, 8.14, 4.79], [8.59, 5.92, 3.47], [5.04, 7.79, 8.15], [4.1, 4.51, 9.96], [2.64, 0.63, 8.41], [3.62, 6.82, 5.42], [0.11, 0.23, 9.79], [1.33, 6.34, 3.61]], "Ti": [[10.18, 8.85, 0.71], [6.33, 1.68, 9.08], [4.63, 6.13, 9.05], [7.84, 6.93, 10.06], [3.52, 2.36, 1.52], [3.84, 1.7, 7.32], [8.48, 2.23, 0.89], [7.59, 7.67, 3.27], [5.13, 7.47, 6.3], [3.06, 5.05, 6.43], [4.82, 4.92, 3.48], [8.3, 7.18, 6.61], [6.4, 0.17, 6.39], [6.06, 0.45, 1.85], [7.61, 4.46, 3.14], [10.16, 4.63, 0.66], [5.71, 3.7, 6.3]]}}, "density": {"method": "The volume that VASP's r²SCAN+rVV10 gave after the learned potential's quench.", "known_error": "It was 4% from the measured density (root mean square) in 45 oxide glasses and dense films.", "g_per_cm3": 5.2}, "thermal_conductivity": {"method": "Calculated by the harmonic theory of Allen and Feldman, in r²SCAN+rVV10 without spin, by our plane-wave PAW DFT code. That relaxed the cell's atoms again at its volume, to 0.003 eV/Å, and found its force constants by perturbation theory, at 500 eV and Γ. They were interpolated to 4×4×4 wavevectors, with the long-ranged forces of the Born charges. A mode's diffusivity sums its couplings to the others by the heat flux, and we gave that sum's delta function a Gaussian's standard deviation of 1.3 meV, which is four spacings of the lower half of the modes. The modes have Bose–Einstein statistics, and the structure is frozen at every temperature. Anharmonicity, the long free paths of sound waves, any electrons' heat and a film's interfaces are left out.", "known_error": "It usually reads low, and it failed its check on films. For about 55 bulk oxide glasses at room temperature, it gave a median 0.8 of the measured value, and 0.65 to 1.1 for eight in ten. About a quarter of those were measured as diffusivities, which we multiplied by our own heat capacities. For 19 oxide and nitride films the median was 0.8 too, but that range was 0.5 to 1.6, and it predicted the changes between one laboratory's films no better than assuming none. In–Zn and In–Ga–Zn oxides read 0.45 to 0.75, and no oxide of Hf or Zr could be checked. Other temperatures are nearly unchecked, and the cold values can be much lower still, as Si₃N₄'s was at 100 K.", "at_300_k_w_per_m_k": 1.14, "along_x_y_and_z_at_300_k_w_per_m_k": [1.22, 1.16, 1.05], "by_temperature_w_per_m_k": {"100 K": 0.468, "150 K": 0.714, "200 K": 0.904, "250 K": 1.04, "300 K": 1.14, "400 K": 1.27, "500 K": 1.35, "600 K": 1.39}}, "dielectric_response": {"method": "Perturbation theory in r²SCAN+rVV10 by our DFT code, on a shifted 2×2×2 mesh, with the ions' part from the harmonic modes at Γ. One soft mode can dominate that part in a cell.", "known_error": "These weren't themselves checked against measurements. In 356 oxide cells both constants were a median 2% above those of a method in VASP, whose static constant erred by about 25% against measured oxides. That one was 1.6 to 1.8 times too high for five of nine films with much La or Zr, and only 0.4 to 0.6 of the four highest measured constants, those of Nb₂O₅, SrTa₂O₆, LaLuO₃ and a bismuth borate.", "electronic_dielectric_constant": 4.65, "static_dielectric_constant": 22.7, "mean_born_charges_e": {"Al": 3.25, "Hf": 5.1, "O": -2.4, "Ti": 4.87}}, "run_times": ["r²SCAN+rVV10 relaxation, perturbation theory with a field and Allen–Feldman sums in our DFT code (97 atoms): 473 s on 16 vCPUs (AMD EPYC)."]}